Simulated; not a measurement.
{"formula": "BaCoF4", "space_group": "Cmc2_1", "property": "relaxed structure and ground state", "method": {"name": "r²SCAN", "program": "dft", "in_general": "The crystal is relaxed with density functional theory in a plane-wave PAW code, using r²SCAN, a meta-GGA functional, with spin. DFT starts from a learned potential's guess (PET-MAD or PET-OMat) where that lies near the starting structure, and from the starting structure too where the guess goes far. A few collinear magnetic orders are tried wherever a moment survives, and the relaxation keeps the starting symmetry unless such an order lowers it. All this is at 0 K, for perfectly ordered crystals, without zero-point energy, spin–orbit coupling, a Hubbard U or long-range dispersion forces."}, "values": {"volume_Å3_per_atom": 14.83, "density_g_per_cm3": 5.08, "formation_energy_eV_per_atom": -3.228, "cohesive_energy_eV_per_atom": 4.94, "band_gap_eV": 1.9, "least_direct_gap_eV": 1.9, "magnetic_order": "antiferromagnetic", "net_spin_moment_μB_per_formula_unit": 0.0, "largest_atomic_spin_moment_μB": 2.57}, "structure": {"cell": {"a": 4.202, "b": 14.491, "c": 5.845}, "sites": [["Ba", "4a", 0, 0.1452, 0], ["Co", "4a", 0, 0.4115, 0.041], ["F", "4a", 0, 0.0779, 0.5478], ["F", "4a", 0, 0.2998, 0.2411], ["F", "4a", 0, 0.3328, 0.7649], ["F", "4a", 0, 0.4724, 0.3572]], "relaxed_in": "r²SCAN", "starting_structure": "a measured one from the Crystallography Open Database", "before_relaxation": {"space_group": "Cmc2_1", "cell": {"a": 4.217, "b": 14.657, "c": 5.866}, "sites": [["Ba", "4a", 0, 0.1476, 0], ["Co", "4a", 0, 0.4129, 0.0395], ["F", "4a", 0, 0.0796, 0.5461], ["F", "4a", 0, 0.3004, 0.2392], ["F", "4a", 0, 0.3332, 0.7642], ["F", "4a", 0, 0.4716, 0.3604]]}}, "measured": ["Measured at an unlisted temperature: a = 4.217 Å, b = 14.657 Å and c = 5.866 Å (Kim et al., Journal of the American Chemical Society, 2010; COD 4103704). The relaxed volume is 1.8% smaller. In the measured cell, the relaxed fractional coordinates put every atom within 0.04 Å of its measured place."], "notes_on_the_results": {"notes": ["Relaxed BaCoF₄: space group Cmc2_1, 12 atoms in the primitive cell, 14.83 Å³ per atom, 5.08 g/cm³", "Neighbours: Ba has 11 F at 2.63 to 3.35 Å [2 more F at 3.88 Å]. Co has 6 F at 1.98 to 2.11 Å [CoF₆ octahedron, angles 80 to 97°]. F1 has 2 Co at 2.11 Å (171° apart) and 3 Ba (1 at 2.82, 1 at 3.25 and 1 at 3.35 Å). F2 has 1 Co at 2.00 Å and 3 Ba (1 at 2.65 and 2 at 2.71 Å). F3 has 1 Co at 1.98 Å and 3 Ba (2 at 2.63 and 1 at 3.05 Å). F4 has 2 Co at 2.00 and 2.05 Å (148° apart) and 2 Ba at 2.83 Å. The shortest Ba–Co distance is 3.51 Å and Co–Co 3.89 Å.", "Formation energy: −3.228 eV per atom, from bcc Ba (space group Im-3m), ferromagnetic fcc Co (space group Fm-3m, lower in r²SCAN than its usual form) and F₂ molecules.", "Magnetism: antiferromagnetic, with no net moment. Spins are opposed in all of the Co–Co pairs at 3.89 Å and in all at 4.20 Å. The spins form alternating (112) layers, 2.4 Å apart. The pairs that F bridges at over 140° are Co–F–Co at 3.89 Å (148°) and 4.20 Å (171°), all opposed. The moments within atomic spheres, whose radii are about 0.4 of each atom's shortest bond and so grow with it, are Co ±2.57, F2 ±0.04, F3 ±0.04 μB.", "This is the lowest state found from nine collinear starts. On the structure relaxed from parallel spins, rougher runs with fewer k-points give the states these energies in meV per Co, by the share of Co–Co pairs that are opposed: this order (all at 3.90 Å, all at 4.19 Å, none at 5.90 Å and half at 5.92 Å), −30; half at 3.90 Å, all at 4.19 Å, all at 5.90 Å and half at 5.92 Å, −25; none at 3.90 Å, all at 4.19 Å, none at 5.90 Å and half at 5.92 Å, −21; all at 3.90 Å, none at 4.19 Å, none at 5.90 Å and none at 5.92 Å, −10.0; parallel, 0. With each relaxed and with the full k-points, this state lies 42 meV per Co below parallel spins. The list leaves out further states, from −9.9 up.", "This order strains the crystal by up to 0.3% and shifts atoms by up to 0.02 Å, which is averaged out in the structure above.", "Band gap (r²SCAN): 1.90 eV, direct. That is in the zone of the magnetic cell, which is twice as large as the crystal's primitive cell and folds its bands."]}, "run_times": {"this_calculation": ["r²SCAN single point, 13 runs: from 6 s (12 atoms, 36 k-points, light settings) to 39 s (12 atoms, 216 k-points, spin-polarised) on 4 vCPUs, summing to 3.4 min.", "r²SCAN single point, 2 runs (24 atoms, spin-polarised): 6 s (18 k-points, light settings) and 33 s (120 k-points) on 16 vCPUs (AMD EPYC).", "r²SCAN relaxation (12 atoms, 48 k-points, spin-polarised, 6 steps): 24 s on 4 vCPUs (Intel Xeon).", "r²SCAN relaxation (24 atoms, 24 k-points, spin-polarised, 8 steps): 24 s on 16 vCPUs (AMD EPYC).", "r²SCAN single point with band energies, 2 runs (24 atoms, 120 k-points, spin-polarised): 53 s (bands at 85 k-points) and 58 s (bands at 30 k-points) on 16 vCPUs.", "Together these used 61 vCPU-minutes."]}}